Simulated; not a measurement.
{"formula": "ErPdAl", "space_group": "P-62m", "property": "orbital make-up of the electronic states", "method": {"name": "r²SCAN, with Löwdin's projections of the states", "program": "our DFT code", "known_error": "In our tests on 61 crystals, our DFT code and VASP agreed within 0.05 eV on a centre and 1 point on a share nine times in ten, but another choice of orbitals often changes a share by 10 to 60% of itself, and typically moves a centre by 0.1 eV, or by 0.3 for an early metal's d and 0.7 for a metal's p."}, "notes": ["Our DFT code projects the states on free atoms' orbitals, made orthogonal by Löwdin's method, and our own script averages over energy, so counts and shares are approximate.", "A shell's centre is the mean energy of the middle 80% of its filled states, over all its element's atoms, and its marks are the means around their 10% and 90% points. Its count includes its share of the bonds, so a formally empty shell has one too.", "Energies are from the Fermi level, and states are counted down to −12 eV, or −17 for Er 5d and Al 3p. A shell may have gaps between its marks, so its centre is a mean and needn't be a level. Weight in a distant band can pull a mark far out, and the centre too.", "Densities of states are of both spins, and are converged to about 5%, except beside narrow peaks and in dips. Those at the Fermi level are averaged over about 0.1 eV, so beside a steep edge they take in its tail.", "The rest of the states lies in shells that aren't named, such as most elements' outer s, or in no orbital, as between the atoms. Most metals' empty p shells aren't projected on, so their neighbours' counts and shares take in part of that weight.", "The d shell of Er is wide enough to take in part of the neighbours' states, so its weight in the filled states and at the Fermi level can be too high.", "The remaining notes are on the crystal's structure and ground state.", "A real form can lie above another if it is made at high pressure or temperature. DFT can also misrank two forms, as r²SCAN puts rutile above anatase, and hcp Co above bcc.", "Er is calculated as trivalent, with its 4f electrons held in the core, so their moment and levels are left out. Its PAW file is pslibrary's, regenerated with an added f projector that was set by agreement with VASP."], "caution": "The crystal's structure or ground state is in some doubt; see the notes after the results.", "structure": {"cell": {"a": 7.16, "c": 3.915}, "sites": [["Er", "3f", 0.4159, 0, 0], ["Pd", "1a", 0, 0, 0], ["Pd", "2d", "1/3", "2/3", 0.5], ["Al", "3g", 0.7601, 0, 0.5]], "relaxed_in": "r²SCAN", "starting_structure": "a calculated one from the Materials Project"}, "values": {"filled_shells": {"Er 5d": {"electrons_per_atom": 2.1, "centre_eV": -2.47, "lower_mark_eV": -5.3, "upper_mark_eV": -0.3}, "Pd 4d": {"electrons_per_atom": 9.3, "centre_eV": -3.81, "lower_mark_eV": -4.8, "upper_mark_eV": -2.7}, "Al 3p": {"electrons_per_atom": 2.3, "centre_eV": -2.68, "lower_mark_eV": -5.8, "upper_mark_eV": -0.4}}, "states_at_the_fermi_level_per_eV_per_atom": 0.63, "mean_states_per_eV_per_atom_in_ranges_from_the_fermi_level": {"−1.5 to 0 eV": 0.5, "−0.3 to 0 eV": 0.62, "0 to 0.3 eV": 0.63, "0 to 1.5 eV": 0.45}, "shares_at_the_fermi_level_percent": {"Er 5d": 43, "Al 3p": 34, "Pd 4d": 10, "the rest": 13}, "states_at_the_fermi_level_per_eV_per_atom_of_its_element": {"Er 5d": 0.82, "Pd 4d": 0.19, "Al 3p": 0.64}}, "ground_state": {"method": "r²SCAN", "program": "our DFT code", "energy_above_hull_meV_per_atom": 13, "magnetic_order_without_4f_moments": "none"}, "notes_on_the_results": {"notes": ["Within 1.5 eV of the Fermi level the density of states, per eV and atom and averaged over about 0.1 eV, is highest (0.68) at +0.25 eV. It stays above half of that from −1.33 to +0.72 eV. Within 1.5 eV of the Fermi level it is lowest (0.22) at the lower end of that range.", "The remaining notes are on the crystal's structure and ground state.", "The crystal lies 13 meV per atom above another structure of this formula, one from the Materials Project in space group Pnma."]}, "run_times": {"this_property": ["Our DFT code, r²SCAN single point with density of states (9 atoms, 324 k-points, 2,057-point k-mesh for the density of states): 24 s on 16 vCPUs (AMD EPYC)."]}}